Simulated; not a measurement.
{"formula": "CaLa2Te4", "space_group": "P2/m", "property": "spin–orbit splittings at the band edges", "method": {"name": "r²SCAN with spin–orbit coupling", "program": "dft", "known_error": "In our tests on 11 semiconductors with no atom heavier than tellurium, r²SCAN's split-off energies were typically 5% under the measured ones (in Carrier and Wei, arXiv:cond-mat/0403409), while its gaps are usually too narrow, and its spin splittings have had only one test against measurement (Sakano et al., arXiv:1205.3005)."}, "notes": ["The bands, and so the gap, were made self-consistent with spin–orbit coupling, with no atom moved.", "The crystal has an inversion, which with time reversal keeps every level twofold, so no band's spins are split.", "The remaining notes are on the crystal's structure and ground state.", "Without spin–orbit coupling, a narrow gap in r²SCAN+rVV10 of a compound of Sb, Te, Hg or Tl can be too wide as well as too narrow.", "With spin–orbit coupling a gap in r²SCAN+rVV10 is usually too narrow, so it needn't be nearer the real one than the gap without."], "structure": {"cell": {"a": 7.694, "b": 4.597, "c": 7.882, "beta": 108.81}, "sites": [["Ca", "1a", 0, 0, 0], ["La", "1e", 0.5, 0.5, 0], ["La", "1g", 0.5, 0, 0.5], ["Te", "2m", 0.2511, 0, 0.753], ["Te", "2n", 0.2413, 0.5, 0.2538]], "relaxed_in": "r²SCAN+rVV10", "starting_structure": "a guess, made by putting other elements into another crystal's structure, and relaxing or resizing it with learned potentials"}, "values": {"r²SCAN_gap_without_the_coupling_eV": 1.13, "r²SCAN_gap_with_the_coupling_eV": 0.92, "valence_top_at": "Γ", "conduction_bottom_at": "Γ", "valence_split_off_energy_eV": 0.75, "valence_spin_splitting_meV": 0, "valence_spin_splitting_coefficient_α_eV_Å": 0, "conduction_spin_splitting_meV": 0, "conduction_spin_splitting_coefficient_α_eV_Å": 0}, "ground_state": {"method": "r²SCAN+rVV10", "program": "dft", "energy_above_hull_meV_per_atom": 90, "magnetic_order": "none"}, "notes_on_the_results": {"notes": ["Without the coupling, the valence edge at Γ has three levels within 207 meV. With it, the second pair of levels there lies 132 meV lower than the first, and the third 835 meV lower. That fits one threefold level which the crystal field has split, with a split-off energy of 754 meV, though the levels' orbitals weren't examined.", "Without the coupling, the conduction edge isn't a threefold level that lies clear of the other bands, so it gets no split-off energy.", "The remaining notes are on the crystal's structure and ground state.", "Another structure of this formula, one from the Materials Project in space group I-42d, lies 71 meV per atom below the crystal."]}, "run_times": {"this_property": ["r²SCAN single point, 2 runs (7 atoms): 9 s (36 k-points) and 14 s (144 k-points) on 4 vCPUs (AMD EPYC).", "r²SCAN single point with band energies, 2 runs (7 atoms, 36 k-points): 10 s (bands at 5 k-points) and 15 s (bands at 94 k-points) on 4 vCPUs (AMD EPYC).", "r²SCAN+SOC single point with band energies (7 atoms, 36 k-points, with a search for the band edges over many further k-points): 9 s on 16 vCPUs (AMD EPYC).", "Together these used 5.6 vCPU-minutes."]}}